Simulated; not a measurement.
{"formula": "LiCaGaN2", "space_group": "P2_1/c", "property": "electric field gradients and quadrupole couplings", "method": {"name": "r²SCAN", "program": "dft", "known_error": "In our tests on 74 crystals, 83 quadrupole couplings of various elements lay typically 10% from the measured ones, and within 25% four times in five, though small ones can be far off."}, "notes": ["The gradients are for atoms at rest. Vzz is the tensor's principal value of largest size. A coupling is the size of eQVzz/h, for the isotope's tabulated quadrupole moment Q (Stone, IAEA, INDC(NDS)-0833, 2021). A site's number counts its element's sites in the structure's order.", "The remaining notes are on the crystal's structure and ground state.", "The gap in r²SCAN is typically 20 to 30% too narrow, by our tests."], "caution": "Some of these results are doubtful; see the notes after them.", "structure": {"cell": {"a": 5.77, "b": 6.909, "c": 5.876, "beta": 90.04}, "sites": [["Li", "4e", 0.1317, 0.105, 0.0895], ["Ca", "4e", 0.4778, 0.1269, 0.7573], ["Ga", "4e", 0.1237, 0.6402, 0.0786], ["N", "4e", 0.2209, 0.1111, 0.4299], ["N", "4e", 0.2392, 0.638, 0.402]], "relaxed_in": "r²SCAN", "starting_structure": "a calculated one from the Materials Project"}, "values": {"sites": {"Li": {"Vzz_1e21_V_per_m2": 0.151, "asymmetry": 0.77, "isotope": "7Li", "quadrupole_coupling_size_MHz": 0.146, "highest_NQR_line_MHz": 0.08}, "Ca": {"Vzz_1e21_V_per_m2": -2.06, "asymmetry": 0.87, "isotope": "43Ca", "quadrupole_coupling_size_MHz": 2.03, "highest_NQR_line_MHz": 0.4}, "Ga": {"Vzz_1e21_V_per_m2": -2.54, "asymmetry": 0.58, "Vzz_axis": "at 13° to its shortest bond (to N)", "isotope": "69Ga", "quadrupole_coupling_size_MHz": 10.5, "highest_NQR_line_MHz": 5.53}, "N1": {"Vzz_1e21_V_per_m2": -3.72, "asymmetry": 0.18, "isotope": "14N", "quadrupole_coupling_size_MHz": 1.84, "highest_NQR_line_MHz": 1.46}, "N2": {"Vzz_1e21_V_per_m2": 3.46, "asymmetry": 0.9, "isotope": "14N", "quadrupole_coupling_size_MHz": 1.71, "highest_NQR_line_MHz": 1.67}}}, "ground_state": {"method": "r²SCAN", "program": "dft", "energy_above_hull_meV_per_atom": 0, "magnetic_order": "none"}, "notes_on_the_results": {"notes": ["By Löwdin's projections, Ga's p orbital along the axis of Vzz holds 0.56 electrons, and the two across it 0.54 each on average. These counts move charge from anions to cations, so they compare only between sites with like neighbours, and to about 0.03 electron. In our tests an imbalance of under 0.2 electron followed the gradient poorly.", "Where the asymmetry is near 1, Vzz's sign and axis say little."]}, "run_times": {"this_property": ["r²SCAN single point with electric field gradients (20 atoms, 160 k-points): 9 s on 16 vCPUs (AMD EPYC).", "r²SCAN single point (20 atoms, 160 k-points): 12 s on 16 vCPUs (AMD EPYC).", "Together these used 5.6 vCPU-minutes."]}}